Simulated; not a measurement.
{"material": "P6₃/mmc Ti₂AlN(10-10) on P6₃/mmc Hf(10-10)", "family": "joints between two conductors", "design": {"substrate": "Hf", "film": "Ti2AlN", "fit": 1}, "method": "One abrupt interface between two stoichiometric slabs in vacuum, at 0 K, with the film strained to the substrate. Indices are on the axes of each space group's standard setting. Each crystal was relaxed beforehand in r²SCAN+rVV10 in VASP. The learned potential PET-MAD ranked its faces and endings, and with D3 chose the arrangement, and but for magnetic metals and some other magnets set the film's thinning and inner displacements and each slab's far face, which DFT holds as they are. r²SCAN+rVV10 in our DFT code (PAW, 480 eV, dipole correction) relaxed up to 6 Å on each side of the interface, and the same atoms of each slab alone, for up to three pairs of endings. The values are those of the pair with the highest work of separation less the cost of its two cuts, which is the potential's less what the bare slabs gain in DFT.", "check_against_measurements": {"summary": "The works were compared with published values for 30 pairs. The 6 pairs of solid elements, whose values rest on estimated surface energies, were 0.27 J/m² off (root mean square), but the 24 of a metal on a carbide, nitride or boride, mostly measured as liquid drops and then raised by 28% (the median by which the solid metals' calculated surface energies exceed their liquids' measured surface tensions), were 1.3 J/m² too high on average, and their differences hardly beat predicting none (1.15 against 1.26 J/m²). The work functions of 41 faces, nearly all of elements, were 0.31 eV off, and 0.11 eV too low on average. Works between other compounds, and the distance, are unchecked. About a fifth of the library was added after this comparison: most of its magnets, ordered alloys and semimetals, every crystal of over 24 atoms, and those with Pr, Nd or a noble gas.", "properties": {"work of separation": {"bar": "missed, with an error in a change of 1.18 J/m², against a bar of 0.45 and 1.44 for predicting no change", "least_change_taken_as_resolved": "1.45 J/m²"}, "contact potential": {"bar": "missed, with an error in a change of 0.41 eV, against a bar of 0.30 and 0.82 for predicting no change", "least_change_taken_as_resolved": "0.45 eV"}}}, "warnings": ["Nothing tests how far the two crystals would react in time, or whether this interface could be grown. Other faces, endings or oxygen contents can give very different values."], "substrate": {"formula": "Hf", "space_group": "P6_3/mmc", "lattice_lengths_A": [3.183, 3.183, 5.022], "face": "(10-10)", "cells_in_the_ending": 1, "outer_planes_before_relaxing": "Hf, Hf at 0.9 Å, Hf at 2.8 Å", "bare_work_function_eV": 3.97}, "film": {"formula": "Ti2AlN", "space_group": "P6_3/mmc", "lattice_lengths_A": [2.975, 2.975, 13.605], "face": "(10-10)", "cells_in_the_ending": 1, "outer_planes_before_relaxing": "Al, Ti₂ at 0.9 Å, N₂ at 1.7 Å, Ti₂Al at 2.6 Å", "on_the_relaxed_bare_face": "each element's outermost atom lies at a depth of 0.0 Å for Al, 0.8 Å for Ti and 1.5 Å for N", "note": "The lattice lengths are the unstrained crystal's, and the bare levels the strained film's.", "bare_work_function_eV": 4.06}, "fit": "2 cells of Ti₂AlN(10-10) on 5 of Hf(10-10), with [1-210] along [1-21-3], in 79.9 Å² and 130 atoms; the film is strained by +0.9% and −2.2% in the plane and +0.7% along its normal", "values": {"work_of_separation_J_per_m2": 2.67, "shortest_distance_across_A": 2.23, "contact_potential_eV": 0.09}, "standard_errors": {}, "definitions": {"work_of_separation_J_per_m2": "The energy to part the interface into two relaxed slabs, with the film still strained.", "shortest_distance_across_A": "The shortest distance between an atom of the substrate and one of the film.", "contact_potential_eV": "The film's work function less the substrate's, on the bare faces that join."}, "search": ["the learned potential PET-MAD, with D3's dispersion, relaxed 32 placings, and has a work of separation of 3.07 J/m² for this one", "Hf ends, before relaxing and in one cell of its face, in Hf, Hf at 0.9 Å, Hf at 2.8 Å", "Ti₂AlN ends, before relaxing and in one cell of its face, in Al, Ti₂ at 0.9 Å, N₂ at 1.7 Å, Ti₂Al at 2.6 Å"], "other_endings": [], "bonding": "shortest distance across 2.23 Å (N–Hf, the film's atom first); contacts within 1.17 times their covalent radii and 0.7 Å of both atoms' shortest: N–Hf 5.0 per nm² at 2.23–2.35 Å, Ti–Hf 12.5 per nm² at 2.70–3.08 Å, Al–Hf 10.0 per nm² at 2.75–3.42 Å", "structure": {"cell_A": [[3.183, 5.022, 0.0], [-12.731, 5.022, 0.0], [0.0, 0.0, 40.32]], "symbols": "Hf Hf Hf Hf Hf Hf Hf Hf Hf Hf Hf Hf Hf Hf Hf Hf Hf Hf Hf Hf Hf Hf Hf Hf Hf Hf Hf Hf Hf Hf Hf Hf Hf Hf Hf Hf Hf Hf Hf Hf Hf Hf Hf Hf Hf Hf Hf Hf Hf Hf Al Ti Ti N N Ti Ti Al Ti Ti Al N N Ti Ti Al Ti Ti Al N N Ti Ti Al Ti Ti Al N N Ti Ti Al Ti Ti Al N N Ti Ti Al Al Ti Ti N N Ti Ti Al Ti Ti Al N N Ti Ti Al Ti Ti Al N N Ti Ti Al Ti Ti Al N N Ti Ti Al Ti Ti Al N N Ti Ti Al", "substrate_atoms": 50, "positions_from_the_learned_potential_A": [[-6.38, 8.79, 7.2], [-7.97, 6.28, 8.09], [-7.97, 8.79, 9.87], [-9.56, 6.28, 10.82], [-6.37, 8.79, 12.64], [-7.96, 6.28, 13.56], [-8.07, 8.8, 15.45], [-9.62, 6.12, 16.59], [-6.56, 8.65, 18.98], [-8.18, 6.13, 19.24], [-6.38, 3.77, 7.2], [-4.79, 6.28, 8.09], [-7.97, 3.77, 9.87], [-6.37, 6.28, 10.82], [-6.37, 3.77, 12.64], [-4.77, 6.28, 13.56], [-8.01, 3.79, 15.29], [-6.56, 6.43, 16.3], [-6.84, 3.79, 17.93], [-4.71, 5.89, 18.35], [-3.2, 3.77, 7.2], [-1.61, 6.28, 8.09], [-4.78, 3.77, 9.87], [-3.19, 6.28, 10.82], [-3.18, 3.77, 12.64], [-1.59, 6.28, 13.56], [-4.77, 3.76, 15.57], [-3.18, 6.27, 16.02], [-2.69, 3.75, 17.93], [-1.64, 6.67, 18.35], [-9.57, 8.79, 7.2], [-11.15, 6.28, 8.09], [1.58, 3.77, 9.87], [-0.01, 1.26, 10.82], [-9.55, 8.79, 12.64], [-11.14, 6.28, 13.56], [1.72, 3.75, 15.46], [0.09, 1.41, 16.6], [-9.54, 8.79, 18.27], [-11.13, 6.28, 19.79], [-0.02, 3.77, 7.2], [-1.61, 1.26, 8.09], [-1.6, 3.77, 9.87], [-0.01, 6.28, 10.82], [-0.0, 3.77, 12.64], [-1.59, 1.26, 13.56], [-1.52, 3.74, 15.29], [0.21, 6.12, 16.31], [0.21, 3.9, 18.98], [-1.35, 1.39, 19.24], [-10.34, 7.52, 33.12], [1.32, 5.0, 32.38], [-7.67, 7.53, 32.38], [-5.88, 8.13, 31.74], [-0.46, 4.4, 31.74], [-0.57, 6.26, 30.82], [-7.37, 3.77, 30.82], [-9.54, 8.78, 30.74], [-1.04, 1.24, 29.94], [-6.9, 8.79, 29.94], [-4.76, 3.76, 29.9], [-8.32, 4.38, 29.09], [0.38, 5.65, 29.09], [-1.36, 5.01, 28.21], [-4.99, 7.52, 28.21], [-10.34, 7.52, 28.24], [1.37, 5.02, 27.37], [-7.72, 7.52, 27.37], [-5.56, 2.51, 27.37], [-5.96, 8.15, 26.51], [-0.39, 4.38, 26.51], [-0.54, 6.26, 25.63], [-7.4, 3.76, 25.64], [-9.54, 8.78, 25.68], [-0.99, 1.22, 24.78], [-6.95, 8.8, 24.78], [-4.77, 3.76, 24.95], [-8.43, 4.43, 23.91], [0.49, 5.58, 23.9], [-1.33, 5.0, 23.1], [-5.03, 7.53, 23.1], [-10.34, 7.51, 23.0], [1.42, 4.97, 22.06], [-7.77, 7.57, 22.07], [-5.51, 2.59, 22.64], [-7.58, 5.63, 21.33], [-1.95, 1.89, 21.32], [-0.58, 6.29, 20.79], [-7.33, 3.69, 20.68], [-4.77, 3.76, 20.22], [-11.93, 5.01, 33.12], [-0.27, 2.49, 32.38], [-9.26, 5.02, 32.38], [-7.47, 5.62, 31.74], [-2.06, 1.89, 31.74], [-2.16, 3.74, 30.82], [-5.78, 6.28, 30.82], [-11.13, 6.27, 30.74], [0.55, 3.75, 29.94], [-8.49, 6.27, 29.94], [-3.17, 6.28, 29.9], [-6.73, 6.89, 29.09], [-1.21, 3.13, 29.09], [-2.96, 2.5, 28.21], [-6.58, 5.01, 28.21], [-11.93, 5.01, 28.24], [-0.22, 2.51, 27.37], [-9.32, 5.01, 27.37], [-3.97, 5.02, 27.37], [-7.55, 5.64, 26.51], [-1.98, 1.87, 26.51], [-2.13, 3.76, 25.64], [-5.81, 6.28, 25.63], [-11.13, 6.27, 25.66], [0.6, 3.73, 24.77], [-8.55, 6.29, 24.78], [-3.18, 6.27, 24.91], [-6.84, 6.96, 23.9], [-1.11, 3.09, 23.91], [-2.88, 2.47, 23.13], [-6.66, 5.05, 23.13], [-11.91, 5.03, 23.0], [-0.19, 2.5, 22.06], [-9.34, 5.01, 22.06], [-4.02, 4.93, 22.64], [-5.99, 8.18, 21.27], [-0.36, 4.36, 21.27], [-2.2, 3.83, 20.69], [-5.78, 6.25, 20.78], [-3.18, 6.27, 20.61]], "relaxed_positions_A": [[-6.38, 8.79, 7.2], [-7.97, 6.28, 8.09], [-7.97, 8.79, 9.87], [-9.56, 6.28, 10.82], [-6.37, 8.79, 12.64], [-7.96, 6.28, 13.56], [-8.1, 8.81, 15.45], [-9.65, 6.08, 16.63], [-6.63, 8.7, 19.07], [-8.23, 6.15, 19.27], [-6.38, 3.77, 7.2], [-4.79, 6.28, 8.09], [-7.97, 3.77, 9.87], [-6.37, 6.28, 10.82], [-6.37, 3.77, 12.64], [-4.77, 6.28, 13.56], [-8.03, 3.79, 15.26], [-6.61, 6.46, 16.35], [-6.99, 3.73, 17.92], [-4.77, 5.72, 18.29], [-3.2, 3.77, 7.2], [-1.61, 6.28, 8.09], [-4.78, 3.77, 9.87], [-3.19, 6.28, 10.82], [-3.18, 3.77, 12.64], [-1.59, 6.28, 13.56], [-4.77, 3.77, 15.63], [-3.18, 6.28, 16.06], [-2.55, 3.8, 17.92], [-1.59, 6.83, 18.29], [-9.57, 8.79, 7.2], [-11.15, 6.28, 8.09], [1.58, 3.77, 9.87], [-0.01, 1.26, 10.82], [-9.55, 8.79, 12.64], [-11.14, 6.28, 13.56], [1.73, 3.75, 15.46], [0.1, 1.44, 16.61], [-9.54, 8.79, 18.23], [-11.13, 6.27, 19.91], [-0.02, 3.77, 7.2], [-1.61, 1.26, 8.09], [-1.6, 3.77, 9.87], [-0.01, 6.28, 10.82], [0.0, 3.77, 12.64], [-1.59, 1.26, 13.56], [-1.52, 3.74, 15.26], [0.25, 6.09, 16.34], [0.27, 3.85, 19.07], [-1.31, 1.38, 19.26], [-10.34, 7.53, 33.11], [1.32, 5.01, 32.37], [-7.67, 7.53, 32.37], [-5.88, 8.14, 31.74], [-0.46, 4.4, 31.74], [-0.57, 6.26, 30.81], [-7.37, 3.77, 30.81], [-9.54, 8.78, 30.73], [-1.04, 1.24, 29.93], [-6.9, 8.79, 29.94], [-4.76, 3.77, 29.9], [-8.32, 4.38, 29.08], [0.38, 5.65, 29.08], [-1.36, 5.02, 28.21], [-4.99, 7.53, 28.21], [-10.34, 7.53, 28.23], [1.37, 5.02, 27.37], [-7.72, 7.52, 27.37], [-5.56, 2.51, 27.36], [-5.96, 8.16, 26.5], [-0.39, 4.39, 26.5], [-0.55, 6.27, 25.63], [-7.4, 3.76, 25.63], [-9.54, 8.78, 25.67], [-0.99, 1.23, 24.78], [-6.94, 8.8, 24.77], [-4.77, 3.76, 24.91], [-8.41, 4.42, 23.92], [0.48, 5.59, 23.9], [-1.33, 5.01, 23.1], [-5.02, 7.53, 23.1], [-10.35, 7.5, 23.0], [1.43, 4.96, 22.06], [-7.78, 7.59, 22.06], [-5.53, 2.56, 22.6], [-7.57, 5.65, 21.33], [-1.96, 1.88, 21.33], [-0.57, 6.26, 20.74], [-7.32, 3.7, 20.67], [-4.77, 3.76, 20.25], [-11.93, 5.02, 33.11], [-0.27, 2.5, 32.37], [-9.26, 5.02, 32.37], [-7.47, 5.62, 31.74], [-2.06, 1.89, 31.74], [-2.16, 3.75, 30.81], [-5.78, 6.28, 30.81], [-11.13, 6.27, 30.73], [0.55, 3.75, 29.93], [-8.49, 6.28, 29.94], [-3.17, 6.28, 29.9], [-6.73, 6.89, 29.08], [-1.21, 3.14, 29.08], [-2.96, 2.51, 28.21], [-6.58, 5.01, 28.21], [-11.93, 5.02, 28.23], [-0.22, 2.51, 27.37], [-9.32, 5.01, 27.37], [-3.97, 5.02, 27.36], [-7.55, 5.65, 26.5], [-1.98, 1.88, 26.5], [-2.14, 3.76, 25.63], [-5.8, 6.27, 25.64], [-11.13, 6.27, 25.64], [0.59, 3.74, 24.77], [-8.54, 6.29, 24.78], [-3.18, 6.27, 24.88], [-6.83, 6.96, 23.9], [-1.13, 3.1, 23.92], [-2.9, 2.48, 23.12], [-6.64, 5.05, 23.12], [-11.92, 5.04, 23.0], [-0.21, 2.49, 22.08], [-9.33, 5.03, 22.08], [-4.0, 4.96, 22.6], [-6.0, 8.2, 21.28], [-0.35, 4.34, 21.28], [-2.21, 3.82, 20.67], [-5.78, 6.28, 20.74], [-3.18, 6.27, 20.47]], "largest_force_eV_per_A": 0.041}, "run_times": ["structure search with the learned potential PET-MAD and D3 (130 atoms): 176 s on 16 vCPUs (AMD EPYC).", "r²SCAN+rVV10 relaxation of a slab in our DFT code, 3 runs (50 to 130 atoms): 151 to 1,114 s each on 16 vCPUs (Intel Xeon).", "r²SCAN+rVV10 single point of a slab in our DFT code (130 atoms): 377 s on 60 vCPUs (Intel Xeon).", "r²SCAN+rVV10 single point of a slab in our DFT code, 2 runs (50 to 80 atoms): 142 to 357 s each on 16 vCPUs (Intel Xeon)."]}